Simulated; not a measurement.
{"formula": "KVO2(SO4)·H2O", "space_group": "P2_12_12_1", "property": "refractive index and optical absorption", "method": {"name": "r²SCAN by independent particles, moved to HSE06's gap, without excitons, local fields, phonons or spin–orbit coupling", "program": "dft", "known_error": "In our tests on 54 crystals with direct gaps over 1.2 eV, it missed the refractive index measured below the gap by 3% on average, while Abbe numbers were about a quarter too high, and absorption near the edge was often only half the measured."}, "notes": ["The onsets share the error of HSE06's gap. In our tests on 25 oxides of early transition metals to which it gave 2 to 4 eV, HSE06 missed the measured gap, mostly an edge of absorption, by 0.4 eV on average, and was usually too wide.", "The remaining notes are on the crystal's structure and ground state.", "The gap in r²SCAN is typically 20 to 30% too narrow, by our tests."], "values": {"refractive_index_at_long_wavelengths": 1.81, "electronic_permittivity": 3.29, "refractive_index_at_589_nm": 1.88, "refractive_index_at_589_nm_by_polarisation": {"along a": 1.92, "along b": 1.87, "along c": 1.84}, "birefringence_at_long_wavelengths": 0.055, "birefringence_at_589_nm": 0.078, "abbe_number": 15, "onset_of_direct_absorption_at_1_per_μm_eV": 3.08, "onset_above_band_gap_eV": 0.0, "onset_of_direct_absorption_at_10_per_μm_eV": 3.84, "direct_absorption_at_589_nm_per_μm": 0, "efficiency_of_an_ideal_solar_cell_0.5_μm_thick_by_direct_absorption_percent": 3.4}, "structure": {"cell": {"a": 4.628, "b": 10.798, "c": 11.481}, "sites": [["K", "4a", 0.2057, 0.0932, 0.0904], ["V", "4a", 0.1695, 0.298, 0.403], ["H", "4a", 0.1397, 0.054, 0.3455], ["H", "4a", 0.1939, 0.5741, 0.1543], ["S", "4a", 0.1401, 0.1656, 0.7996], ["O", "4a", 0.0115, 0.6145, 0.1712], ["O", "4a", 0.0366, 0.0466, 0.8454], ["O", "4a", 0.104, 0.7363, 0.7569], ["O", "4a", 0.1191, 0.801, 0.9859], ["O", "4a", 0.1393, 0.8638, 0.2086], ["O", "4a", 0.1937, 0.5686, 0.9242], ["O", "4a", 0.2559, 0.2442, 0.8912]], "relaxed_in": "r²SCAN", "starting_structure": "a calculated one from the Materials Project"}, "ground_state": {"method": "r²SCAN", "program": "dft", "energy_above_hull_meV_per_atom": 1, "magnetic_order": "none"}, "notes_on_the_results": {"notes": ["Every transition is moved up by 1.14 eV, which makes the least direct gap 3.08 eV, as in HSE06. That is also its band gap.", "The transition across r²SCAN's least direct gap, at Γ, is weak: its Kane energy 2|p|²/m is 0.10 eV, as a mean over polarisations (0.31 along a, 0.00 along b and 0.00 along c). Several states lie at each end, and the Kane energy is summed over those at one end. The first transition at that point whose mean Kane energy is 1 eV or more lies 2.30 eV higher.", "Some polarisation reaches 1 per μm at 3.08 eV, and at 3.80 eV all of them do, a spread of 0.71 eV. By axis, it is first reached at 3.08 eV along a, 3.80 eV along b and 3.58 eV along c.", "Up to 10 eV, the mean ε₂, smoothed by 0.1 eV, has 6 peaks, of which the lowest in energy and the most prominent are 2.1 at 4.2 eV, 3.1 at 5.4 eV, 2.0 at 6.6 eV and 2.0 at 8.9 eV.", "Sunlight (AM1.5G) offers 1.4 mA/cm² above the band gap of 3.08 eV, of which a film 500 nm thick on a mirror, with no reflection at its front, absorbs 1.3. With only the radiative loss of a perfect absorber with that gap, a film's efficiency would be 3.4%."]}, "run_times": {"this_property": ["HSE06 single point with band energies (48 atoms, 20 k-points, bands at 8 k-points): 52 s on 32 vCPUs (AMD EPYC).", "r²SCAN single point with independent-particle optics (48 atoms, 32 k-points, 294 bands, k·p interpolation between the k-points): 79 s on 16 vCPUs (AMD EPYC).", "r²SCAN single point with independent-particle optics (48 atoms, 32 k-points, 1 k-point for the optics, 85 empty bands): 33 s on 16 vCPUs (AMD EPYC).", "Together these used 58 vCPU-minutes."]}}